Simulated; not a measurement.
{"formula": "TcF6", "space_group": "Pnma", "property": "relaxed structure and formation energy", "method": {"name": "r²SCAN+rVV10", "program": "dft", "known_error": "On crystals of molecules or chains in our tests, it missed measured formation enthalpies by 0.07 eV per atom and volumes by 3% on average; but in 131 F-rich crystals, r²SCAN+rVV10, mostly without a U, made every volume smaller than the measured one, by 6% on average. Its competing phases and elements may have used any of our builds. Put on one zero, their energies agreed within 0.13 meV per atom in nine of ten, but about one magnetic run in fifty ended in another state."}, "notes": ["The hull is built from a list of measured and predicted phases of these elements, in the same method. Most of those were relaxed by a learned potential and then loosely by DFT, which in a few left the potential's cell as it was.", "In our tests the cohesive energies of 22 transition metals missed by 0.4 eV per atom on average, and a compound carries its elements' errors in proportion.", "The density takes Tc's mass number as 98.", "The cohesive energy is relative to free atoms, and not to free molecules.", "A label such as F1 counts that element's sites, in the structure's order.", "The formation energy is relative to hcp Tc and F₂ molecules.", "Technetium has no stable isotope, so this crystal is radioactive.", "Without a U, the gap in r²SCAN+rVV10 of a compound with moments on an open d shell can be several times too narrow.", "r²SCAN+rVV10 can choose the wrong magnetic order, or give one to a crystal that really has none."], "caution": "Some of these results are doubtful; see the notes after them.", "values": {"formation_energy_eV_per_atom": -2.177, "energy_above_hull_meV_per_atom": 0, "cohesive_energy_eV_per_atom": 3.89, "band_gap_eV": 0.19, "gap_is_direct": false, "least_direct_gap_eV": 0.2, "density_g_per_cm3": 3.84, "volume_Å3_per_atom": 13.11, "magnetic_order": "ferromagnetic", "kind_of_order_is_decided_in_this_method": false, "net_moment_μB_per_formula_unit": 1.0, "dimensions_of_bonding": 0, "is_polar": false, "nearest_neighbours_Å": {"Tc–F": 1.82}, "neighbours": {"Tc": "6 F (4 at 1.82 and 2 at 1.84 Å) [TcF₆ octahedron]", "F1": "1 Tc at 1.84 Å", "F2": "1 Tc at 1.84 Å", "F3": "1 Tc at 1.82 Å", "F4": "1 Tc at 1.82 Å"}, "lowest_mixture_of_other_formulas": [{"formula": "TcF7", "space_group": "P-1", "share_of_atoms": 0.762, "formation_energy_eV_per_atom": -1.974, "structure_is_by_analogy": true}, {"formula": "TcF4", "space_group": "Fdd2", "share_of_atoms": 0.238, "formation_energy_eV_per_atom": -2.39, "structure_is_from": "our own calculations"}], "energy_above_that_mixture_meV_per_atom": -104}, "measured": ["Measured on TcF6 (Im-3m): density 3 g/cm³.", "Measured on TcF6 (cubic, Im-3m): density 3 g/cm³ (298 K)."], "structure": {"cell": {"a": 9.094, "b": 8.395, "c": 4.807}, "sites": [["Tc", "4c", 0.1273, 0.25, 0.0829], ["F", "4c", 0.007, 0.25, 0.7759], ["F", "4c", 0.2478, 0.25, 0.3902], ["F", "8d", 0.015, 0.0945, 0.2391], ["F", "8d", 0.2399, 0.0945, 0.9286]], "relaxed_in": "r²SCAN+rVV10", "before_relaxation": {"source": "a calculated one from the Materials Cloud three-dimensional crystals database, as copied in the data set Massive Atomic Diversity", "space_group": "Pnma", "cell": {"a": 9.885, "b": 9.045, "c": 5.243}, "sites": [["Tc", "4c", 0.1291, 0.25, 0.0791], ["F", "4c", 0.0223, 0.25, 0.7935], ["F", "4c", 0.2359, 0.25, 0.3652], ["F", "8d", 0.0219, 0.1068, 0.2216], ["F", "8d", 0.2361, 0.1067, 0.9373]]}}, "notes_on_the_results": {"notes": ["DFT reaches this structure both by itself and after a learned potential has taken the relaxation's first steps. No distortion of lower symmetry was looked for, except any that an order of spins or orbitals brings, so the crystal may be unstable against one.", "The strongest bonds, judged by their lengths, form separate TcF₆ groups, and the shortest contact between those is F–F at 2.81 Å.", "Another structure of this formula, one from the Materials Project in space group I4/m, lies 29 meV per atom above the crystal.", "The magnetic order is undecided, since the lowest states are too close to rank with confidence.", "The gap depends on the order: in r²SCAN+rVV10 and on the same k-points, another state, with opposed spins and no net moment, has a gap that is 0.05 eV wider.", "The band gap is indirect, from a point near k = (0, 0, 0.41) to the zone-boundary point k = (0, 0.5, 0.5). Both edges of the gap belong to the majority spin. The least direct gap within one spin lies at the zone-boundary point k = (0, 0.5, 0.5). Here k is in the reciprocal axes of the conventional cell."]}, "run_times": {"relaxation_and_ground_state": ["The learned potential PET-MAD, first guess at the structure, which DFT may not use (28 atoms): 13 s on 4 vCPUs (AMD EPYC).", "r²SCAN+rVV10 single point, 23 runs (spin-polarised): from 8 s (28 atoms, 32 k-points, light settings) to 53 s (28 atoms, 54 k-points, light settings) on 16 vCPUs (Intel Xeon), summing to 7.9 min.", "r²SCAN+rVV10 single point (28 atoms, 45 k-points, light settings): 7 s on 4 vCPUs (AMD EPYC).", "r²SCAN+rVV10 relaxation, 6 runs (spin-polarised): from 14 s (28 atoms, 24 k-points, 2 steps) to 2.0 min (56 atoms, 60 k-points, 3 steps) on 16 vCPUs (Intel Xeon), summing to 5.1 min.", "r²SCAN+rVV10 single point with band energies, 2 runs (28 atoms, 120 k-points, spin-polarised): 31 s (bands at 19 k-points) and 2.1 min (bands at 90 k-points) on 16 vCPUs (Intel Xeon).", "Together these used 4.2 vCPU-hours."]}}